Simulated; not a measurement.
{"title": "Co-reactant's ligand exchange, on α-cristobalite SiO₂(101) with 4.9 single silanols per nm²: first SiHCl₃ binds at O–H and loses Cl as HCl; and in this step H₂ replaces the grafted group's Cl with H, releasing HCl", "sort": "co-reactant's ligand exchange", "process": "Steps of this sort occur in a co-reactant's half-cycle of atomic layer deposition. These molecules and this surface are one of many combinations that were calculated for comparison, and need not be a working process.", "equation": "O–SiHCl₂* + H₂ → O–SiH₂Cl* + HCl", "notation": "A star marks what is bound to the surface. The atoms before a grafted atom count the surface's hydrogens that its ligands have taken, and it may be bonded to more.", "surface": "α-cristobalite SiO₂(101) with 4.9 single silanols per nm², carrying the product of O–H* + SiHCl₃ → O–SiHCl₂* + HCl. Its Si atom is bonded to one O of the face's own", "molecules": ["SiHCl₃, trichlorosilane (TCS)", "H₂, hydrogen", "HCl, hydrogen chloride"], "series": [{"series": "on α-cristobalite SiO₂(101) with 4.9 single silanols per nm²: first SiHL₃ binds at O–H and loses L as HL; and in this step H₂ replaces the grafted group's L with H, releasing HL", "what_changes": "the ligand L", "here": "Cl"}, {"series": "on α-cristobalite SiO₂(101) with 4.9 single silanols per nm²: first a precursor of Si binds at O–H and loses Cl as HCl; and in this step H₂ replaces the grafted group's Cl with H, releasing HCl", "what_changes": "the rest of the precursor", "here": "SiHCl₃"}, {"series": "on α-cristobalite SiO₂(101) with 4.9 single silanols per nm²: first SiHCl₃ binds at O–H and loses Cl as HCl; and in this step HY replaces the grafted group's Cl with Y, releasing HCl", "what_changes": "the molecule HY", "here": "H₂"}], "method": {"slab": "The slab was cut from the bulk crystal, with two sheets of tetrahedra. Its lowest layers are held at the bulk's places, and their cut bonds are capped with H. Its top was annealed with the learned potential PET-MAD-S 1.6, and r²SCAN+rVV10 then chose among several forms. The cell has r²SCAN+rVV10's own lattice constants. For this record DFT relaxed all but the 40 held atoms of the slab's 115 (Si₃₃H₁₆O₆₄Cl₂), in a periodic cell of 12.86 by 12.86 Å at 99° (1.63 nm²) that is 27.5 Å high. Any DFT that went into making the slab beforehand, as for its lattice constants, was done in our DFT code, another plane-wave PAW code.", "dft": "Plane-wave PAW DFT in VASP 6.6.1, with a cutoff of 500 eV, the Γ point alone, Gaussian smearing of 0.01 eV and a dipole correction. Each gas is one molecule in a box, at the same cutoff. The PAW datasets are VASP's Cl_h, H_GW, O_GW_new and Si, whose projectors are applied in real space on slabs. Structures were converged on r²SCAN+rVV10's own forces, to 0.03 eV/Å unless a doubt says otherwise, by our optimiser, in which a learned potential only chooses the next point. Each energy is then a single point from a fresh start, with its total moment held at a whole number. Where a closed shell on a slab had orbitals that polarise easily, or a narrow gap, a start with opposed moments was tried too, and a triplet if that won, if the gap was narrow or, in r²SCAN+rVV10, if one atom had filled and empty levels close together. A molecule with a small gap was tried at other total moments. Other methods began from r²SCAN+rVV10's moments, and on a slab kept an open shell's total. The lowest state is given, and that search can miss a lower one. The values in HSE06-D3(BJ), rev-vdW-DF2 and RPBE are such single points on r²SCAN+rVV10's structures, and not those methods' own minima or saddles. RPBE has no dispersion term, so can put a state that dispersion binds, as it does a large adsorbed molecule, far too high. Short launches in RPBE start each run, seed its spins, and print the charges of r²SCAN+rVV10's orbitals, which they then hold still. Their energies and forces, of which VASP can warn, aren't used.", "search": "Paths were searched with the potential PET-MAD (PET-MAD-S 1.6, learned from r²SCAN without spin), with D3(BJ) added. From 2 choices of reacting atoms it relaxed 224 poses with the bonds half made, tried to climb from 32 of them to saddles, and drove the bonds from 20 other starts, and found 51 paths, repeats included. A second learned potential made 173 further searches for saddles and relaxed 200 poses of the adsorbed gas. The path that is given began as the second potential's proposal. 6 of the lowest paths were then tried in DFT. The record gives one that runs downhill from the gas if there is one, and otherwise the lowest, preferring those without side reactions. Each saddle has a negative curvature in DFT, and was followed down on both sides. A lower path, or another reaction altogether, may exist. Any barrier between the gas and the path's start wasn't searched for in DFT.", "clusters": "A value “on a cluster” is the slab's in HSE06-D3(BJ), plus the named method's less HSE06-D3(BJ)'s on H4Cl2OSi, which is cut from each structure around the reacting atoms, with H on its 1 cut bonds. A gas is its own cluster. Those runs are PySCF's, all-electron and scalar-relativistic (X2C), with density fitting and no counterpoise correction. The functionals are in x2c-TZVPPall with added diffuse functions, and the VV10 and rVV10 terms are evaluated on densities that were converged without them. CCSD(T) is on restricted Hartree–Fock orbitals in x2c-TZVPPall, with a frozen core, and without the empty natural orbitals that MP2 and HSE06 hardly fill. MP2 adds those orbitals and the step to x2c-QZVPPall with diffuse functions, without extrapolating. Whatever the cluster leaves out, such as most of a molecule's binding by dispersion, stays the hybrid's. As a test of the cut, the change from r²SCAN+rVV10 to HSE06-D3(BJ) in the barrier differs by 0.01 eV between cluster and slab, or 1% of that value. In six other cases, ωB97M-V's values on a cluster lay a mean 0.07 eV (6%) from its values on the whole slab in our DFT code, mostly binding more, and 0.19 eV (25%) for one adsorption.", "zero_point_terms": "They are harmonic, from the vibrations of 7 atoms at and around the reacting bonds, with all the others held. Each is for r²SCAN+rVV10's own states, and needn't suit a method whose value is between others. DFT's are from central differences of 0.03 Å, which soften the turning of an X–H, so that a free H₂'s or HF's reads up to about 200i cm⁻¹. "}, "known_errors": ["This sort of step missed our check against measurements. Against 4 measured apparent activation energies, of silanes with silica's OH and of water with Al–CH₃, with zero-point terms added, r²SCAN+rVV10 was off by 0.27 eV on average (31% of their mean size), and too low in 2. On the same structures the error was 0.26 eV (30%) in HSE06-D3(BJ), 0.28 eV (33%) in rev-vdW-DF2, 0.48 eV (56%) in RPBE. Of 5 differences over 0.3 eV between those cases, r²SCAN+rVV10 had the right sign in 3, and was off by 0.45 eV (55%) on average. One reference was measured in supercritical CO₂, and one is our slope through two measured rates. No barrier of a metal precursor, or on a nitride, was checked. As a rough test of energies, one molecule's ligand exchanges in r²SCAN+rVV10 released this share of a whole cycle's measured heat, which includes the film's condensation: 72% for Al₂O₃. These checks, and any counts of repeated searches, are from calculations in our DFT code, another code. On our DFT code's structures for 81 cases, VASP's barriers and energies differed from that code's by a mean 0.016 eV in r²SCAN+rVV10 (1.4% of their mean size), by 0.009 eV or less in HSE06-D3(BJ) and RPBE (under 1%), and by 0.031 eV in rev-vdW-DF2 (3%). In the 38 quickest of 64 cases that were repeated whole, r²SCAN+rVV10's values differed by a median 0.013 eV (1%). But three of those searches ended with another path or site, and had values up to fourfold, or 1.5 eV, apart.", "In 97 random steps of this kind, searched with one potential, a second search with twice the tries found a path more than 0.1 eV lower, or one with no barrier, in 16, where barriers averaged 0.9 eV. Three slower ones hadn't ended, and neither search can find a mechanism that wasn't among its routes.", "In our DFT code, a finer k-mesh moved barriers and reaction energies by under 0.01 eV on average (under 1%), and by 0.17 eV at most.", "Energies are electronic ones, extrapolated to no smearing, with no zero-point, thermal or entropy terms and no spin–orbit coupling. They hold for this slab and coverage, and the slab's size wasn't varied for this case."], "reacting_bonds": {"site_and_mechanism": "at the grafted Si, with the molecule's hydrogen going straight to the Cl", "bonds_to_form": ["H117–Cl115", "Si112–H116"], "bonds_to_break": ["H116–H117", "Si112–Cl115"]}, "outcome": "One saddle was found on the path.", "values": [{"quantity": "barrier", "definition": "The energy of the saddle less that of the adsorbed complex. The path itself starts 0.05 eV above the latter, and no barrier between those two was calculated.", "eV": {"r²SCAN+rVV10": 2.03, "CCSD(T) on a cluster": 2.31, "HSE06-D3(BJ)": 2.05, "rev-vdW-DF2": 2.0, "RPBE": 2.14, "ωB97M-V on a cluster": 2.19}, "agreement": "The slab's 3 methods with dispersion span 0.05 eV, or 2% of r²SCAN+rVV10's value.", "zero_point_term_to_add_eV": {"r²SCAN+rVV10": 0.05}}, {"quantity": "saddle's energy from the gas", "definition": "The energy of the saddle less that of the reactants apart. It's negative where the saddle lies below the gas's level.", "eV": {"r²SCAN+rVV10": 1.98, "CCSD(T) on a cluster": 2.24, "HSE06-D3(BJ)": 1.97, "rev-vdW-DF2": 1.95, "RPBE": 2.16, "ωB97M-V on a cluster": 2.12}, "agreement": "The slab's 3 methods with dispersion agree on the sign, and span 0.03 eV, or 2% of r²SCAN+rVV10's value. RPBE, without dispersion, has the same sign as r²SCAN+rVV10.", "zero_point_term_to_add_eV": {"r²SCAN+rVV10": 0.12}}, {"quantity": "reverse barrier", "definition": "The energy of the saddle less that of the path's end.", "eV": {"r²SCAN+rVV10": 1.11, "CCSD(T) on a cluster": 1.44, "HSE06-D3(BJ)": 1.2, "rev-vdW-DF2": 1.1, "RPBE": 1.19, "ωB97M-V on a cluster": 1.31}, "agreement": "The slab's 3 methods with dispersion span 0.10 eV, or 9% of r²SCAN+rVV10's value.", "zero_point_term_to_add_eV": {"r²SCAN+rVV10": -0.01}}, {"quantity": "adsorption energy", "definition": "The energy of the adsorbed complex less that of the reactants apart. It's negative where the gas binds, before it reacts. Only places near the reacting sites were searched.", "eV": {"r²SCAN+rVV10": -0.05, "CCSD(T) on a cluster": -0.07, "HSE06-D3(BJ)": -0.08, "rev-vdW-DF2": -0.05, "RPBE": 0.02, "ωB97M-V on a cluster": -0.07}, "agreement": "The slab's 3 methods with dispersion agree on the sign, and span 0.03 eV.", "zero_point_term_to_add_eV": {"r²SCAN+rVV10": 0.06}}, {"quantity": "reaction energy", "definition": "The energy of the products apart less that of the reactants apart. It's negative where the step releases energy. The surface after was relaxed from this path's end, and may not be in its lowest form.", "eV": {"r²SCAN+rVV10": 1.07, "CCSD(T) on a cluster": 0.98, "HSE06-D3(BJ)": 0.98, "rev-vdW-DF2": 1.02, "RPBE": 0.87, "ωB97M-V on a cluster": 1.0}, "agreement": "The slab's 3 methods with dispersion agree on the sign, and span 0.09 eV, or 8% of r²SCAN+rVV10's value. RPBE, without dispersion, has the same sign as r²SCAN+rVV10.", "zero_point_term_to_add_eV": {"r²SCAN+rVV10": 0.09}}, {"quantity": "reaction energy to the lowest product found", "definition": "The same equation's energy, to the lowest product of a separate search over sites and conformers, which a learned potential proposed and DFT relaxed. No path to that product was calculated. This case's series take this value. Its route or site, before it relaxed: at the grafted Si, with the molecule's hydrogen going straight to the Cl. In it Si112 is bonded to H113, H116, O105 and Cl114; H116 is bonded to Si112.", "eV": {"r²SCAN+rVV10": 0.98, "HSE06-D3(BJ)": 0.9, "rev-vdW-DF2": 0.94, "RPBE": 0.75}, "agreement": "The slab's 3 methods with dispersion agree on the sign, and span 0.08 eV, or 8% of r²SCAN+rVV10's value. RPBE, without dispersion, has the same sign as r²SCAN+rVV10."}, {"quantity": "reaction energy before anything leaves", "definition": "The energy of the path's end less that of the reactants apart.", "eV": {"r²SCAN+rVV10": 0.86, "CCSD(T) on a cluster": 0.8, "HSE06-D3(BJ)": 0.77, "rev-vdW-DF2": 0.85, "RPBE": 0.97, "ωB97M-V on a cluster": 0.81}, "agreement": "The slab's 3 methods with dispersion agree on the sign, and span 0.09 eV, or 10% of r²SCAN+rVV10's value. RPBE, without dispersion, has the same sign as r²SCAN+rVV10.", "zero_point_term_to_add_eV": {"r²SCAN+rVV10": 0.13}}, {"quantity": "desorption energy of what leaves", "definition": "The energy of the products apart less that of the path's end. It includes the surface's relaxation afterwards, and no barrier to it was searched for.", "eV": {"r²SCAN+rVV10": 0.2, "CCSD(T) on a cluster": 0.19, "HSE06-D3(BJ)": 0.21, "rev-vdW-DF2": 0.18, "RPBE": -0.1, "ωB97M-V on a cluster": 0.19}, "agreement": "The slab's 3 methods with dispersion agree on the sign, and span 0.03 eV, or 15% of r²SCAN+rVV10's value. RPBE, without dispersion, has the opposite sign to r²SCAN+rVV10.", "zero_point_term_to_add_eV": {"r²SCAN+rVV10": -0.04}}], "rate_constants": {"about": "log₁₀ of rates in s⁻¹ over one saddle at one site, by harmonic transition-state theory. Each takes its method's energies, and r²SCAN+rVV10's quantum vibrations of the atoms that the zero-point terms cover, with those under 50 cm⁻¹ raised to that. The spread is that of the methods with dispersion. It isn't the whole error, since tunnelling, other paths, anharmonic motion and the other atoms' entropy are left out. None is given where a barrier is too low for the theory, or from a molecule that the method binds by under 3kT. They haven't been checked against measurements, and aren't rates of growth or etching.", "tables": [{"of": "From the gas over the saddle. It's for a free site and an ideal gas at 1 Torr, and holds while adsorbed molecules mostly desorb again. None is given where they would mostly fill the site.", "rates": [{"celsius": 100, "log10_per_second": {"r²SCAN+rVV10": -23.5, "CCSD(T) on a cluster": -27.1, "HSE06-D3(BJ)": -23.5, "rev-vdW-DF2": -23.2, "RPBE": -26.0, "ωB97M-V on a cluster": -25.6}, "spread_in_decades": 3.9}, {"celsius": 200, "log10_per_second": {"r²SCAN+rVV10": -17.7, "CCSD(T) on a cluster": -20.5, "HSE06-D3(BJ)": -17.7, "rev-vdW-DF2": -17.4, "RPBE": -19.6, "ωB97M-V on a cluster": -19.3}, "spread_in_decades": 3.1}, {"celsius": 300, "log10_per_second": {"r²SCAN+rVV10": -13.9, "CCSD(T) on a cluster": -16.2, "HSE06-D3(BJ)": -13.9, "rev-vdW-DF2": -13.7, "RPBE": -15.5, "ωB97M-V on a cluster": -15.2}, "spread_in_decades": 2.5}, {"celsius": 400, "log10_per_second": {"r²SCAN+rVV10": -11.2, "CCSD(T) on a cluster": -13.2, "HSE06-D3(BJ)": -11.2, "rev-vdW-DF2": -11.0, "RPBE": -12.6, "ωB97M-V on a cluster": -12.3}, "spread_in_decades": 2.2}]}, {"of": "Backwards from the path's end over the saddle. The molecule can desorb instead, so this doesn't rank gases by how readily they react.", "rates": [{"celsius": 100, "log10_per_second": {"r²SCAN+rVV10": -3.4, "CCSD(T) on a cluster": -7.8, "HSE06-D3(BJ)": -4.6, "rev-vdW-DF2": -3.3, "RPBE": null, "ωB97M-V on a cluster": -6.1}, "spread_in_decades": 4.5}, {"celsius": 200, "log10_per_second": {"r²SCAN+rVV10": -0.3, "CCSD(T) on a cluster": -3.8, "HSE06-D3(BJ)": -1.2, "rev-vdW-DF2": -0.2, "RPBE": null, "ωB97M-V on a cluster": -2.4}, "spread_in_decades": 3.6}, {"celsius": 300, "log10_per_second": {"r²SCAN+rVV10": 1.7, "CCSD(T) on a cluster": -1.1, "HSE06-D3(BJ)": 1.0, "rev-vdW-DF2": null, "RPBE": null, "ωB97M-V on a cluster": 0.0}}, {"celsius": 400, "log10_per_second": {"r²SCAN+rVV10": null, "CCSD(T) on a cluster": null, "HSE06-D3(BJ)": 2.5, "rev-vdW-DF2": null, "RPBE": null, "ωB97M-V on a cluster": null}}]}]}, "notes": ["HSE06-D3(BJ)'s exact exchange is on VASP's coarser grid (PRECFOCK = Fast). "], "states": {"about": "All of these are r²SCAN+rVV10's, unless a key names another method. An atom's number is its place in the cell, and a bonded neighbour is any atom within about 1.3 times the sum of the covalent radii, which at a saddle can be a mere contact. Energies count from the surface before the step, with any arriving gas far away. An imaginary wavenumber is from DFT's curvature along a direction that the optimiser's model gave, so its size is roughly a lower limit. Stiff vibrations are the harmonic ones above 1300 cm⁻¹, of the atoms around the reacting bonds alone. A slab's gap and edges are those of the whole thin slab at its k-points, surface states and underside included, so they aren't the material's own. Where a molecule has no bound empty level, its LUMO is a state of its box. The dipole is the whole cell's, and is positive where its positive end is on top. Bader's charges are from VASP's smooth valence density, in basins that critic2 found, and in tests lay up to 0.23 e from those of our DFT code (about 6% of Si's, and 10% of H's). ", "in_order": [{"state": "the surface before the step", "is": "a minimum", "lengths_Å": {"Si112–Cl115": 2.04}, "stiff_vibrations_per_cm": [2312], "bonded_neighbours_Å": {"Si112": "H113 1.46, O105 1.60, Cl115 2.04, Cl114 2.05", "Cl115": "Si112 2.04"}, "bader_charges_e": {"Si112": 2.92, "Cl115": -0.74}, "gap_eV": {"r²SCAN+rVV10": 6.71, "HSE06-D3(BJ)": 7.79}, "band_edges_from_the_vacuum_eV": {"r²SCAN+rVV10": {"highest_filled": -8.08, "lowest_empty": -1.37}, "HSE06-D3(BJ)": {"highest_filled": -9.01, "lowest_empty": -1.22}}, "dipole_e_Å": 0.06}, {"state": "the arriving gas", "is": "a molecule of H₂", "lengths_Å": {"H116–H117": 0.74}, "stiff_vibrations_per_cm": [4388], "bonded_neighbours_Å": {"H116": "H117 0.74", "H117": "H116 0.74"}, "bader_charges_e": {"H116": 0.0, "H117": 0.0}, "homo_lumo_gap_eV": {"r²SCAN+rVV10": 10.86, "HSE06-D3(BJ)": 11.46}}, {"state": "the adsorbed complex", "is": "a minimum off the path, the lowest that was found with the gas whole, which may lie at another site", "energy_eV": -0.05, "lengths_Å": {"H116–H117": 0.75, "H117–H101": 2.31, "H116–H101": 2.35}, "stiff_vibrations_per_cm": [2317, 4339], "bonded_neighbours_Å": {"H101": "O97 0.96", "H116": "H117 0.75", "H117": "H116 0.75"}, "bader_charges_e": {"H101": 0.71, "H116": -0.02, "H117": 0.02, "sum over the atoms from the gas": 0.0}, "gap_eV": {"r²SCAN+rVV10": 6.73, "HSE06-D3(BJ)": 7.81}, "dipole_e_Å": 0.07}, {"state": "the path's start", "is": "a minimum", "energy_eV": -0.01, "lengths_Å": {"H117–Cl115": 3.67, "Si112–H116": 4.02, "H116–H117": 0.75, "Si112–Cl115": 2.06}}, {"state": "the saddle", "is": "a saddle", "energy_eV": 1.98, "lengths_Å": {"H117–Cl115": 1.9, "Si112–H116": 1.77, "H116–H117": 0.84, "Si112–Cl115": 2.64}, "angles_deg": {"H116–H117–Cl115": 162, "Si112–Cl115–H117": 44, "H117–H116–Si112": 81, "Cl115–Si112–H116": 73}, "imaginary_wavenumber_per_cm": 410, "stiff_vibrations_per_cm": [1389, 2365, 3083], "bonded_neighbours_Å": {"Si112": "H113 1.45, H116 1.77, H117 1.83, O105 1.57, Cl114 2.04, Cl115 2.64", "Cl115": "Si112 2.64", "H116": "H117 0.84, Si112 1.77", "H117": "H116 0.84, Si112 1.83"}, "bader_charges_e": {"Si112": 2.88, "Cl115": -0.68, "H116": -0.26, "H117": 0.18}, "gap_eV": {"r²SCAN+rVV10": 5.49, "HSE06-D3(BJ)": 6.31}, "dipole_e_Å": 0.19}, {"state": "the path's end", "is": "a minimum", "energy_eV": 0.86, "lengths_Å": {"H117–Cl115": 1.29, "Si112–H116": 1.48, "H116–H117": 1.97, "Si112–Cl115": 3.92}, "stiff_vibrations_per_cm": [2194, 2288, 2864], "bonded_neighbours_Å": {"Si112": "H113 1.47, H116 1.48, O105 1.63, Cl114 2.04", "Cl115": "H117 1.29", "H116": "Si112 1.48", "H117": "Cl115 1.29"}, "bader_charges_e": {"Si112": 2.85, "Cl115": -0.32, "H116": -0.65, "H117": 0.34}, "gap_eV": {"r²SCAN+rVV10": 6.56, "HSE06-D3(BJ)": 7.35}, "dipole_e_Å": 0.12}, {"state": "the surface after the step", "is": "a minimum", "lengths_Å": {"Si112–H116": 1.47}, "stiff_vibrations_per_cm": [2255, 2273], "bonded_neighbours_Å": {"Si112": "H113 1.47, H116 1.47, O105 1.63, Cl114 2.05", "H116": "Si112 1.47"}, "bader_charges_e": {"Si112": 2.85, "H116": -0.64}, "gap_eV": {"r²SCAN+rVV10": 6.34, "HSE06-D3(BJ)": 7.12}, "band_edges_from_the_vacuum_eV": {"r²SCAN+rVV10": {"highest_filled": -7.75, "lowest_empty": -1.41}, "HSE06-D3(BJ)": {"highest_filled": -8.41, "lowest_empty": -1.28}}, "dipole_e_Å": 0.07}, {"state": "the leaving gas", "is": "a molecule of HCl", "lengths_Å": {"H117–Cl115": 1.28}, "stiff_vibrations_per_cm": [2973], "bonded_neighbours_Å": {"Cl115": "H117 1.28", "H117": "Cl115 1.28"}, "bader_charges_e": {"Cl115": -0.3, "H117": 0.3}, "homo_lumo_gap_eV": {"r²SCAN+rVV10": 7.8, "HSE06-D3(BJ)": 8.31}}]}, "structures": {"about": "Positions in Å of the reacting groups and the atoms that hold them, with the vacuum along +z. The slab is periodic in its plane, so two bonded atoms may be printed a cell apart. The minima and saddles are r²SCAN+rVV10's.", "the path's start": "O105 4.88 11.59 14.21; Si112 4.15 10.99 15.51; H113 3.25 9.88 15.22; Cl114 5.59 10.39 16.81; Cl115 3.08 12.51 16.39; H116 4.47 14.99 15.23; H117 4.37 15.48 14.67", "the saddle": "O105 5.00 11.58 14.16; Si112 4.73 11.02 15.60; H113 3.62 10.16 15.98; Cl114 6.44 10.11 16.25; Cl115 2.81 12.81 15.84; H116 5.28 12.21 16.79; H117 4.54 12.54 16.59", "the path's end": "O105 5.02 11.67 14.26; Si112 5.95 11.35 15.55; H113 5.81 9.93 15.92; Cl114 7.91 11.78 15.25; Cl115 2.44 12.88 16.40; H116 5.49 12.23 16.66; H117 3.71 13.02 16.34"}, "run_times": ["search for the lowest product with the learned potential PET-MAD and D3(BJ), 2 runs (117 atoms): 350 to 518 s each on 16 vCPUs (AMD EPYC, Intel Xeon).", "first guesses at the step's saddles with the learned potential PET-MAD and D3(BJ), 2 runs (117 atoms): 402 to 794 s each on 16 vCPUs (AMD EPYC, Intel Xeon).", "relaxations with a learned potential, and not DFT, 3 runs (115 to 117 atoms): 21 to 37 s each on one shared H100.", "checks of the proposed structures with the learned potential PET-MAD and D3(BJ), 3 runs (117 atoms): 43 to 178 s each on 8 vCPUs (AMD EPYC, Intel Xeon).", "search for the step's paths with the learned potential PET-MAD and D3(BJ) (117 atoms): 1,725 s on 16 vCPUs (Intel Xeon).", "searches for saddles and their ends with a learned potential, and not DFT, 3 runs (117 atoms): 36 to 131 s each on one shared H100.", "single points of a molecule or a capped cluster in HSE06-D3(BJ), ωB97M-V, r²SCAN+rVV10, in a triple-zeta basis, in PySCF, 7 runs (2 to 8 atoms): 5 to 44 s each on 8 vCPUs (AMD EPYC, Intel Xeon).", "CCSD(T) of a molecule or a capped cluster in a triple-zeta basis, with MP2 in a quadruple-zeta one, in PySCF, 7 runs (2 to 8 atoms): 5 to 36 s each on 8 vCPUs (AMD EPYC, Intel Xeon)."]}